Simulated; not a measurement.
{"formula": "SrAl2Si2O8", "space_group": "C2/c", "property": "core-level shift in X-ray photoemission", "of": {"line": "O 1s", "reference": "IrO₂, in space group 136"}, "method": {"name": "r²SCAN without spin–orbit coupling, with a core electron taken out of one atom in a supercell of 52 atoms, and the valence electrons relaxed (ΔSCF). Our own script subtracts the reference crystal's result", "program": "VASP 6.6.1, with our DFT code and pydefect 0.10.1 for a charged supercell's images", "known_error": "In our tests on 16 lines of oxides with a gap, 11 shifts were 0.4 to 1.5 eV above the measured ones, by 1.1 on average, and the others, which were Ti's and those of the narrow-gap Bi₂O₂Se, were up to 0.8 below them."}, "notes": ["The hole leaves the supercell charged. The screening part includes a correction of +0.92 eV for its periodic images, with the electrons' permittivity of 2.5 that our DFT code gives in r²SCAN.", "Counted from the valence band's top, as the known error's measurements of such crystals are too, a shift tells as much of that top as of the atom's charge. Counted from the Fermi level, as most spectra are, the line would lie higher by up to that top's real distance from the conduction band. The top is r²SCAN's, whose error differs between kinds of state, so a small shift between two crystals with unlike tops may be the functional's.", "The sites of O are numbered as the structure lists them, and a value without a site is the mean over its atoms.", "A positive shift is a higher binding energy than the reference's. The initial-state part is from the level's depth in the ground state, and the screening part is positive where the hole is screened less well than in the reference. Satellites, vibrations and surfaces are left out.", "The level's depth is from the crystal's own cell, and the screening part from two runs of the supercell with the same settings, with the hole and without. There the hole's atom is a species of its own, and the others may have softer PAW files.", "The reference was calculated at its measured structure.", "The remaining notes are on the crystal's structure and ground state.", "A real form can lie above another if it is made at high pressure or temperature. DFT can also misrank two forms, as r²SCAN puts rutile above anatase, and hcp Co above bcc.", "The gap in r²SCAN is typically 20 to 30% too narrow, by our tests."], "structure": {"cell": {"a": 13.088, "b": 13, "c": 8.405, "beta": 99.95}, "sites": [["Sr", "8f", 0.1847, 0.2473, 0.202], ["Al", "8f", 0.0799, 0.3704, 0.5231], ["Al", "8f", 0.1332, 0.0728, 0.8863], ["Si", "8f", 0.0786, 0.1371, 0.5126], ["Si", "8f", 0.1416, 0.4237, 0.8992], ["O", "8f", 0.0461, 0.1319, 0.9948], ["O", "8f", 0.0545, 0.3742, 0.9923], ["O", "8f", 0.1078, 0.25, 0.4473], ["O", "8f", 0.1196, 0.0593, 0.3876], ["O", "8f", 0.1318, 0.4532, 0.3952], ["O", "8f", 0.1386, 0.1242, 0.6969], ["O", "8f", 0.1437, 0.3754, 0.7224], ["O", "8f", 0.2498, 0.3785, 0.0042]], "relaxed_in": "r²SCAN", "starting_structure": "a calculated one from the Materials Project"}, "values": {"binding_energy_from_the_valence_band_top_eV": 529.02, "binding_energy_shift_eV": -0.98, "initial_state_part_eV": -4.07, "screening_part_eV": 3.09, "binding_energy_from_the_valence_band_top_by_site_eV": {"O1": 528.94, "O2": 528.98, "O3": 529.18, "O4": 528.85, "O5": 528.87, "O6": 528.97, "O7": 529.04, "O8": 529.34}, "binding_energy_shift_by_site_eV": {"O1": -1.06, "O2": -1.02, "O3": -0.82, "O4": -1.15, "O5": -1.13, "O6": -1.03, "O7": -0.96, "O8": -0.66}, "initial_state_part_by_site_eV": {"O1": -4.1, "O2": -4.08, "O3": -3.96, "O4": -4.25, "O5": -4.23, "O6": -4.1, "O7": -4.05, "O8": -3.75}, "screening_part_by_site_eV": {"O1": 3.04, "O2": 3.06, "O3": 3.14, "O4": 3.1, "O5": 3.1, "O6": 3.07, "O7": 3.09, "O8": 3.09}, "counted_from": "the valence band's top", "reference_counted_from": "the Fermi level"}, "ground_state": {"method": "r²SCAN", "program": "our DFT code", "energy_above_hull_meV_per_atom": 9, "magnetic_order": "none"}, "notes_on_the_results": {"notes": ["The remaining notes are on the crystal's structure and ground state.", "The crystal lies 9 meV per atom above another structure of this formula, one from OQMD in space group P2_1/c."]}, "run_times": {"this_property": ["Our DFT code, r²SCAN DFPT permittivity and Born charges with their ground state (52 atoms, 18 k-points, further k-points of its own for the field's response): 41 s on 16 vCPUs (AMD EPYC).", "pydefect, image-charge correction: 2 s on 4 vCPUs (AMD EPYC).", "Its runs, timed or not, include those on its reference."]}}